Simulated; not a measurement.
{"formula": "CeOs4P12", "space_group": "Im-3", "property": "the elastic constants, and the bulk, shear and Young's moduli", "method": {"name": "small strains, starting from the crystal as relaxed in vdW-DF3-opt2", "program": "VASP 6.6.1", "run_in": "vdW-DF3-opt2", "as_run": ["VASP strained the relaxed crystal, in vdW-DF3-opt2."], "in_general": "The cell is strained slightly along each independent direction, its atoms are relaxed, and the elastic constants are read from the stresses, in the ground state's own method and magnetic order. The moduli are Hill's means for a dense polycrystal at 0 K. They say how a perfect crystal gives at first, and nothing of when it yields or breaks. Our DFT code, VASP or ABINIT gives the forces and stresses, and our own scripts fit the constants to them. Outside our DFT code they also relax the atoms, and they correct VASP's stress for its cutoff."}, "notes": ["VASP strained the relaxed crystal, in vdW-DF3-opt2."], "structure": {"cell": {"a": 8.099}, "sites": [["Ce", "2a", 0, 0, 0], ["Os", "8c", 0.25, 0.25, 0.25], ["P", "24g", 0, 0.1436, 0.3548]], "relaxed_in": "vdW-DF3-opt2", "starting_structure": "a calculated one from the Materials Project"}, "values": {"bulk_modulus_in_GPa": 179, "shear_modulus_in_GPa": 121, "Young's_modulus_in_GPa": 297}, "notes_on_the_results": {"notes": ["Elastic constants in GPa (atoms relaxed under strains of about 1%): C₁₁ = 349, C₁₂ = 94.8, C₄₄ = 118.", "A polycrystal, by Hill's mean: bulk modulus 179 GPa, shear modulus 121 GPa, Young's modulus 297 GPa, Poisson's ratio 0.22."]}, "run_times": {"this_calculation": ["The learned potential PET-OMat, finite-difference Hessian to precondition DFT's relaxation, 2 runs (17 atoms): 11 s each on 4 vCPUs (AMD EPYC).", "VASP, vdW-DF3-opt2 relaxation in a fixed cell for the elastic constants, 2 runs (17 atoms, 8×8×8 k-mesh, 3 steps): 16 to 22 min each on 32 vCPUs (AMD EPYC).", "Together these used 20 vCPU-hours."]}}